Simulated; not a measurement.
{"formula": "AlP", "space_group": "F-43m", "property": "the optical frequencies, with the atoms that move in each", "method": {"name": "lattice dynamics at Γ, starting from the crystal as relaxed in LAK", "program": "VASP 6.6.1", "run_in": "LAK", "as_run": ["VASP calculated the vibrations at Γ from displacements in LAK, for the relaxed crystal."], "in_general": "The harmonic frequencies at the zone centre of the primitive cell are calculated in the ground state's own method and magnetic order, for a metal or an insulator. They leave out the longitudinal shift, anharmonicity and the rest of the zone, so they can't show that a crystal is stable. Against 15 or more crystals' measurements, r²SCAN's and HSE06's highest frequency was typically 2 or 3% off, more if soft. Our DFT code gives the force constants, or VASP the forces on displaced atoms, from which our own scripts take them. The scripts impose the crystal's symmetry and the acoustic sum rule, and find the modes."}, "notes": ["VASP calculated the vibrations at Γ from displacements in LAK, for the relaxed crystal."], "values": {"lowest_optical_vibration_at_Γ_in_cm⁻¹": 446, "highest_vibration_at_Γ_without_the_longitudinal_shift_in_cm⁻¹": 446}, "structure": {"cell": {"a": 5.499}, "sites": [["Al", "4a", 0, 0, 0], ["P", "4c", 0.25, 0.25, 0.25]], "relaxed_in": "LAK", "starting_structure": "a measured one from the Crystallography Open Database"}, "notes_on_the_results": {"notes": ["Optical vibrations at Γ in cm⁻¹: 446 (×3). Its kinetic energy is 53% Al and 47% P. In a polar crystal these are the transverse frequencies.", "Each element's frequency in cm⁻¹, if one of its atoms moved in every primitive cell, all in step, with the other atoms held, as a root mean square over sites and directions: Al 326 and P 304. That leaves out the forces between an atom and its own copies, the nearest 3.9 Å away, so an atom that moved alone could be far faster. The root mean square of all the frequencies at Γ, with the three acoustic ones as zero, is 315 cm⁻¹."]}, "run_times": {"this_calculation": ["VASP, LAK forces in one displaced cell for Γ phonons, 2 runs (2 atoms, 6×6×6 k-mesh): 14 to 15 s each on 16 vCPUs (AMD EPYC)."]}}